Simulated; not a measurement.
{"formula": "ZnV2O6", "space_group": "Pbcn", "property": "Raman spectrum", "method": {"name": "harmonic modes at Γ, from force constants, Born charges and Raman tensors by perturbation theory in r²SCAN, with Placzek's formula for a powder's areas at 532 nm and 300 K, off resonance", "program": "The DFT code, with our own scripts for the modes, their symmetries and their areas", "known_error": "In our tests on 40 insulators, half of 110 measured Raman lines were met within 1.4%, and nine in ten within 7%; the line of largest area was the one that is measured strongest in 8 of 10 crystals (whose spectra we took from memory), and no efficiency was set against a measured one."}, "notes": ["Strongest means of largest area. Widths aren't calculated, and a narrow line may stand taller.", "Only a few kinds of bond are examined in naming a mode's motion, so it may also stretch others.", "The remaining notes are on the crystal's structure and ground state.", "In our tests on thirteen oxides of pentavalent V, the gap in r²SCAN was from 13% narrower than the measured one to 30% wider, and more often wider."], "caution": "Some of these results are doubtful; see the notes after them.", "structure": {"cell": {"a": 13.515, "b": 5.589, "c": 4.778}, "sites": [["Zn", "4c", 0, 0.188, 0.25], ["V", "8d", 0.1627, 0.3158, 0.7464], ["O", "8d", 0.0837, 0.1247, 0.5988], ["O", "8d", 0.0984, 0.3997, 0.0516], ["O", "8d", 0.2467, 0.3644, 0.4046]], "relaxed_in": "r²SCAN", "starting_structure": "a calculated one from the Materials Cloud three-dimensional crystals database, as copied in the data set Massive Atomic Diversity"}, "values": {"lines_allowed_by_symmetry": 54, "strongest_line_cm-1": 595, "strongest_line_percent_of_area": 31, "strongest_line_efficiency_1e-9_per_cm_per_sr": 3900, "total_efficiency_1e-9_per_cm_per_sr": 13000, "lines": [{"frequency_cm-1": 68, "symmetry": "B3g", "area_percent_of_strongest": "<1", "kinetic_energy_and_motion": "V 53%, O 41%"}, {"frequency_cm-1": 88, "symmetry": "Ag", "area_percent_of_strongest": "<1", "kinetic_energy_and_motion": "V 50%, O 36%"}, {"frequency_cm-1": 116, "symmetry": "B1g", "area_percent_of_strongest": "<1", "kinetic_energy_and_motion": "Zn 36%, V 34%, O 29%"}, {"frequency_cm-1": 119, "symmetry": "B3g", "area_percent_of_strongest": 5, "kinetic_energy_and_motion": "Zn 61%, V 32%"}, {"frequency_cm-1": 119, "symmetry": "B2g", "area_percent_of_strongest": 3, "kinetic_energy_and_motion": "Zn 73%, V 19%"}, {"frequency_cm-1": 140, "symmetry": "Ag", "area_percent_of_strongest": 6, "kinetic_energy_and_motion": "Zn 74%, O 18%"}, {"frequency_cm-1": 151, "symmetry": "B1g", "area_percent_of_strongest": 1, "kinetic_energy_and_motion": "Zn 62%, V 27%"}, {"frequency_cm-1": 163, "symmetry": "B3g", "area_percent_of_strongest": "<1", "kinetic_energy_and_motion": "Zn 72%, O 21%"}, {"frequency_cm-1": 164, "symmetry": "B2g", "area_percent_of_strongest": "<1", "kinetic_energy_and_motion": "V 51%, O 48%"}, {"frequency_cm-1": 166, "symmetry": "B1g", "area_percent_of_strongest": "<1", "kinetic_energy_and_motion": "Zn 70%, O 25%"}, {"frequency_cm-1": 198, "symmetry": "B3g", "area_percent_of_strongest": 5, "kinetic_energy_and_motion": "V 42%, O 29%, Zn 28%"}, {"frequency_cm-1": 213, "symmetry": "B2g", "area_percent_of_strongest": "<1", "kinetic_energy_and_motion": "O 43%, V 39%, Zn 18%"}, {"frequency_cm-1": 221, "symmetry": "Ag", "area_percent_of_strongest": 4, "kinetic_energy_and_motion": "O 76%, V 19%"}, {"frequency_cm-1": 226, "symmetry": "B1g", "area_percent_of_strongest": "<1", "kinetic_energy_and_motion": "O 51%, V 43%"}, {"frequency_cm-1": 240, "symmetry": "B3g", "area_percent_of_strongest": 2, "kinetic_energy_and_motion": "O 80%"}, {"frequency_cm-1": 247, "symmetry": "Ag", "area_percent_of_strongest": 23, "kinetic_energy_and_motion": "V 52%, O 46%"}, {"frequency_cm-1": 254, "symmetry": "B2g", "area_percent_of_strongest": 4, "kinetic_energy_and_motion": "O 58%, V 37%"}, {"frequency_cm-1": 279, "symmetry": "Ag", "area_percent_of_strongest": 36, "kinetic_energy_and_motion": "O 80%, V 17%"}, {"frequency_cm-1": 286, "symmetry": "B1g", "area_percent_of_strongest": 1, "kinetic_energy_and_motion": "V 43%, O 43%"}, {"frequency_cm-1": 293, "symmetry": "B2g", "area_percent_of_strongest": "<1", "kinetic_energy_and_motion": "O 83%, V 17%"}, {"frequency_cm-1": 298, "symmetry": "B3g", "area_percent_of_strongest": 2, "kinetic_energy_and_motion": "O 51%, V 33%, Zn 17%"}, {"frequency_cm-1": 308, "symmetry": "B3g", "area_percent_of_strongest": "<1", "kinetic_energy_and_motion": "O 92%"}, {"frequency_cm-1": 309, "symmetry": "B1g", "area_percent_of_strongest": 2, "kinetic_energy_and_motion": "O 86%"}, {"frequency_cm-1": 322, "symmetry": "Ag", "area_percent_of_strongest": 4, "kinetic_energy_and_motion": "O 54%, V 46%"}, {"frequency_cm-1": 327, "symmetry": "Ag", "area_percent_of_strongest": 1, "kinetic_energy_and_motion": "O 74%, V 25%"}, {"frequency_cm-1": 338, "symmetry": "B2g", "area_percent_of_strongest": 2, "kinetic_energy_and_motion": "O 66%, V 34%"}, {"frequency_cm-1": 344, "symmetry": "B2g", "area_percent_of_strongest": "<1", "kinetic_energy_and_motion": "O 81%, V 19%"}, {"frequency_cm-1": 348, "symmetry": "B1g", "area_percent_of_strongest": "<1", "kinetic_energy_and_motion": "O 72%, V 24%"}, {"frequency_cm-1": 360, "symmetry": "Ag", "area_percent_of_strongest": 8, "kinetic_energy_and_motion": "O 95%"}, {"frequency_cm-1": 380, "symmetry": "B1g", "area_percent_of_strongest": "<1", "kinetic_energy_and_motion": "O 64%, V 32%"}, {"frequency_cm-1": 393, "symmetry": "B3g", "area_percent_of_strongest": "<1", "kinetic_energy_and_motion": "O 83%"}, {"frequency_cm-1": 397, "symmetry": "B1g", "area_percent_of_strongest": "<1", "kinetic_energy_and_motion": "O 88%"}, {"frequency_cm-1": 403, "symmetry": "B3g", "area_percent_of_strongest": "<1", "kinetic_energy_and_motion": "O 87%"}, {"frequency_cm-1": 418, "symmetry": "Ag", "area_percent_of_strongest": 9, "kinetic_energy_and_motion": "O 87%"}, {"frequency_cm-1": 428, "symmetry": "B2g", "area_percent_of_strongest": "<1", "kinetic_energy_and_motion": "O 94%"}, {"frequency_cm-1": 454, "symmetry": "B1g", "area_percent_of_strongest": "<1", "kinetic_energy_and_motion": "O 98%"}, {"frequency_cm-1": 462, "symmetry": "B3g", "area_percent_of_strongest": 1, "kinetic_energy_and_motion": "O 86%"}, {"frequency_cm-1": 474, "symmetry": "B2g", "area_percent_of_strongest": 1, "kinetic_energy_and_motion": "O 92%"}, {"frequency_cm-1": 478, "symmetry": "Ag", "area_percent_of_strongest": 5, "kinetic_energy_and_motion": "O 95%"}, {"frequency_cm-1": 490, "symmetry": "B2g", "area_percent_of_strongest": 4, "kinetic_energy_and_motion": "O 87%"}, {"frequency_cm-1": 492, "symmetry": "B3g", "area_percent_of_strongest": "<1", "kinetic_energy_and_motion": "O 65%, V 35%"}, {"frequency_cm-1": 503, "symmetry": "B1g", "area_percent_of_strongest": 1, "kinetic_energy_and_motion": "O 83%, V 16%"}, {"frequency_cm-1": 595, "symmetry": "Ag", "area_percent_of_strongest": 100, "kinetic_energy_and_motion": "O 90%; stretches V–O"}, {"frequency_cm-1": 606, "symmetry": "B1g", "area_percent_of_strongest": 2, "kinetic_energy_and_motion": "O 79%, V 21%; stretches V–O"}, {"frequency_cm-1": 635, "symmetry": "B3g", "area_percent_of_strongest": "<1", "kinetic_energy_and_motion": "O 96%; stretches V–O"}, {"frequency_cm-1": 704, "symmetry": "B2g", "area_percent_of_strongest": 3, "kinetic_energy_and_motion": "O 80%, V 20%; stretches V–O"}, {"frequency_cm-1": 727, "symmetry": "Ag", "area_percent_of_strongest": 1, "kinetic_energy_and_motion": "O 72%, V 28%; stretches V–O"}, {"frequency_cm-1": 742, "symmetry": "B1g", "area_percent_of_strongest": "<1", "kinetic_energy_and_motion": "O 82%, V 18%; stretches V–O"}, {"frequency_cm-1": 777, "symmetry": "B3g", "area_percent_of_strongest": "<1", "kinetic_energy_and_motion": "O 77%, V 23%; stretches V–O"}, {"frequency_cm-1": 847, "symmetry": "B1g", "area_percent_of_strongest": 2, "kinetic_energy_and_motion": "O 88%; stretches V–O"}, {"frequency_cm-1": 851, "symmetry": "B3g", "area_percent_of_strongest": "<1", "kinetic_energy_and_motion": "O 85%, V 15%; stretches V–O"}, {"frequency_cm-1": 868, "symmetry": "B2g", "area_percent_of_strongest": 2, "kinetic_energy_and_motion": "O 85%; stretches V–O"}, {"frequency_cm-1": 927, "symmetry": "Ag", "area_percent_of_strongest": 77, "kinetic_energy_and_motion": "O 78%, V 22%; stretches V–O"}, {"frequency_cm-1": 930, "symmetry": "B2g", "area_percent_of_strongest": "<1", "kinetic_energy_and_motion": "O 75%, V 25%; stretches V–O"}], "optical_modes_by_where_symmetry_allows_them": {"Raman": "13Ag + 14B1g + 13B2g + 14B3g", "infrared": "13B1u + 12B2u + 13B3u", "neither Raman nor infrared": "13Au"}, "mean_electronic_permittivity": 6.56}, "ground_state": {"method": "r²SCAN", "program": "dft", "energy_above_hull_meV_per_atom": 11, "magnetic_order": "none"}, "notes_on_the_results": {"notes": ["The line at 927 cm⁻¹ is 77% as strong as the strongest, so the calculation's error could make them change places.", "In the vibration at 595 cm⁻¹, with the largest move of an atom taken as 0.1 Å, the first-order changes of length include 0.00 to +0.12 Å for V–O (1.67 to 1.76 Å long, and changing most at 1.76) and −0.03 to 0.00 Å for Zn–O (2.02 to 2.20 Å long, and changing most at 2.02).", "For the three strongest lines, the sites with at least 15% of the kinetic energy are: O3 (59%) and O2 (28%) in the Ag line at 595 cm⁻¹; O1 (72%) and V (22%) in the Ag line at 927 cm⁻¹; O3 (74%) and V (17%) in the Ag line at 279 cm⁻¹. An element's sites are numbered in the structure's order.", "With a least direct gap of only 2.48 eV in r²SCAN, the Raman strengths are rough, and in our test a gap of 1.2 eV gave ZnO the wrong strongest line. They grow fast as a gap narrows, so any error in the gap shows in them, and a laser of 2.33 eV that is near the real gap, or above it, gives other strengths, by resonance.", "A separate calculation of its harmonic spectrum, by frozen waves, found no imaginary mode at its own wavevectors.", "The remaining notes are on the crystal's structure and ground state.", "Another structure of this formula, one from the Materials Project in space group C2/m, lies 6 meV per atom below the crystal."]}, "run_times": {"this_property": ["r²SCAN DFPT Γ-point phonons, permittivity and Born charges with their ground state (36 atoms, 40 k-points, further k-points of its own for the field's response): 1.8 min on 16 vCPUs (AMD EPYC).", "r²SCAN DFPT Raman tensors and χ⁽²⁾ with their ground state (36 atoms, 40 k-points, further k-points of its own for the field's response): 1.9 min on 16 vCPUs (Intel Xeon).", "Together these used 60 vCPU-minutes."]}}